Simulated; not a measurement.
{"formula": "CuV2S4", "space_group": "Fd-3m", "property": "core-level binding energy in X-ray photoemission", "of": {"line": "S 2p3/2"}, "method": {"name": "HSE06 without the valence electrons' spin–orbit coupling, with a core electron lifted to the Fermi level on one atom in a supercell of 56 atoms, and the valence electrons relaxed (ΔSCF)", "program": "dft", "known_error": "In our tests without moments, this calculation in HSE06 missed 25 measured lines of B to Ti by 0.45 eV on average, mostly on the low side."}, "notes": ["The spins were started in the crystal's ferromagnetic order.", "The energies are the calculation's own, with no measured line to set their scale. In the supercell, the DFT code's search for a lower state of the electrons was off. Satellites, vibrations and surfaces are left out.", "The remaining notes are on the crystal's structure and ground state.", "A real form can lie above another if it is made at high pressure or temperature. DFT can also misrank two forms, as r²SCAN puts rutile above anatase, and hcp Co above bcc.", "Without a U, r²SCAN can turn an insulating sulfide or selenide with moments into a metal, as r²SCAN did GaV₄S₈ in our tests, though most such metals had no gap in HSE06 either.", "r²SCAN can give a metal moments that are too large, or that the real one lacks, and can choose the wrong order."], "caution": "The crystal's structure or ground state is in some doubt; see the notes after the results.", "values": {"binding_energy_from_the_fermi_level_eV": 159.97, "counted_from": "the Fermi level"}, "structure": {"origin_choice": 2, "cell": {"a": 9.857}, "sites": [["Cu", "8a", 0.125, 0.125, 0.125], ["V", "16d", 0.5, 0.5, 0.5], ["S", "32e", 0.2557, 0.2557, 0.2557]], "relaxed_in": "r²SCAN", "starting_structure": "a calculated one from the Materials Project"}, "ground_state": {"method": "r²SCAN", "program": "dft", "energy_above_hull_meV_per_atom": 20, "magnetic_order": "ferromagnetic"}, "notes_on_the_results": {"notes": ["The same calculation in plain r²SCAN gives 162.77 eV. Part of that difference is the core's own, and alike in all of the element's crystals.", "The remaining notes are on the crystal's structure and ground state.", "Another structure of this formula, one from the Materials Project in space group F-43m, lies 7 meV per atom below the crystal.", "The V ions lie on a symmetry axis and, by a rough count from the net moment, may have their d level partly filled, and no run started from a Jahn–Teller distortion that alternates from ion to ion. So r²SCAN could have missed a gap that needs such a distortion, or an order of the orbitals or charges."]}, "run_times": {"this_property": ["HSE06 single point (14 atoms, 128 k-points, spin-polarised): 2.9 min on 16 vCPUs (AMD EPYC).", "HSE06 ΔSCF core-level binding energy from a ground state and a core-hole run (56 atoms, 32 k-points, spin-polarised): 3.5 h on 32 vCPUs (Intel Xeon).", "r²SCAN single point (14 atoms, 128 k-points, spin-polarised): 12 s on 4 vCPUs (AMD EPYC).", "r²SCAN ΔSCF core-level binding energy from a ground state and a core-hole run (56 atoms, 32 k-points, spin-polarised): 6.1 min on 16 vCPUs (AMD EPYC).", "Together these used 115 vCPU-hours."]}}